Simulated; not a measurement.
{"formula": "Ta14NbAl", "space_group": "Cmmm", "property": "plasma frequency and Fermi velocity", "method": {"name": "r²SCAN", "program": "The DFT code and BoltzTraP2 26.3.1", "known_error": "In our tests on 28 metals, its plasma frequencies missed the measured ones by 13% in the median and were mostly too high, most of all in the magnets Fe and FeSn, at 1.7 and 2.6 times the measured."}, "notes": ["BoltzTraP2 interpolated the bands from 6203 irreducible k-points. The sums over the Fermi surface are at 300 K, without spin–orbit coupling. The plasma frequency is Drude's, unscreened. All electrons are taken to have one mean free path λ, which isn't calculated. Correlations that make electrons heavier are left out."], "values": {"plasma_frequency_eV": 4.59, "rms_fermi_velocity_1e5_m_per_s": 3.64, "resistivity_times_mean_free_path_1e-16_ohm_m2": 9.2, "lowest_plasma_frequency_eV": 3.62, "highest_plasma_frequency_eV": 5.81, "resistivity_times_mean_free_path_along_best_axis_1e-16_ohm_m2": 5.76, "resistivity_times_mean_free_path_along_worst_axis_1e-16_ohm_m2": 14.6}, "structure": {"cell": {"a": 6.561, "b": 9.358, "c": 9.318}, "sites": [["Ta", "2a", 0, 0, 0], ["Ta", "2b", 0.5, 0, 0], ["Ta", "4e", 0.25, 0.25, 0], ["Ta", "4f", 0.25, 0.25, 0.5], ["Ta", "8n", 0, 0.2462, 0.2494], ["Ta", "8o", 0.257, 0, 0.2519], ["Nb", "2c", 0.5, 0, 0.5], ["Al", "2d", 0, 0, 0.5]], "relaxed_in": "r²SCAN", "starting_structure": "a calculated one from the Alexandria database"}, "ground_state": {"method": "r²SCAN", "program": "dft", "energy_above_hull_meV_per_atom": 39, "magnetic_order": "none"}, "notes_on_the_results": {"notes": ["The plasma frequency is 5.81 eV along a, 4.04 along b and 3.62 along c, with a root mean square of 4.59. On their own k-mesh, these sums have 1.08 states per eV and atom at the Fermi level.", "The resistivity times λ is 5.76 × 10⁻¹⁶ Ω m² along a, 11.9 along b and 14.6 along c, with a harmonic mean of 9.20."]}, "run_times": {"this_property": ["r²SCAN single point with band energies, 19 runs (16 atoms, 144 k-points): from 14 s (bands at 55 k-points) to 60 s (bands at 886 k-points) on 16 vCPUs (AMD EPYC), summing to 14 min.", "BoltzTraP2, band interpolation and Boltzmann transport, 5 runs (16 atoms): from 3 s (13 bands, 55 irreducible k-points) to 34 s (15 bands, 2,316 irreducible k-points) on 4 vCPUs (AMD EPYC), summing to 54 s.", "BoltzTraP2, band interpolation and Boltzmann transport (16 atoms, 15 bands, 6,203 irreducible k-points): 2.2 min on 32 vCPUs (AMD EPYC).", "Together these used 4.9 vCPU-hours."]}}